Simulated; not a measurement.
{"formula": "Fe2HfSn", "space_group": "Fm-3m", "property": "optical response and colour of a metal", "method": {"name": "r²SCAN", "program": "dft", "known_error": "In our tests on 21 metals, its reflectance near 633 nm missed the measured one by 4 percentage points in the median, but by 19 to 28 in copper, TiN and AuAl₂, and in an earlier test by 38 in VN."}, "notes": ["The spectrum is that of independent particles, without local fields or spin–orbit coupling. The free electrons' damping isn't calculated, but taken as 0.1 eV. The transitions between bands are smeared by 0.1 eV, and their lifetimes, which would smooth peaks and dips, are left out.", "A reflectance is a flat surface's at normal incidence, and the colour is that of its mirror reflection in daylight. They and ε are means over polarisations. The film is free-standing and has that mean ε, and the sunlight is AM1.5G. The sphere is far smaller than the wavelength, and a value for a range is a mean over photon energy. The dip is the lowest clear local minimum from 390 to 750 nm, and its place is only rough.", "These are the figures of the magnetic order that is given, and can change much with that order. The plasma energy and colour can be far off if the moments are false. Its magnetic order, with its orbitals, has less symmetry than the structure, and so adds to any difference between polarisations. Domains, or warmth, would average that part out.", "The lowest plasmon is taken as the first energy at which ε₁ rises through zero with an ε₂ under 2, or under 5 if that zero is sharp. The strongest peak of energy loss can lie far higher. Over 8 eV ε₁ often grazes zero, so the plasmon can be many eV wide, and another zero could have counted. Its energy hasn't been tested against measurement.", "The remaining notes are on the crystal's structure and ground state.", "r²SCAN puts the magnetic metals Cr, Fe and Co too low in energy beside many of their compounds, so one that has been made can seem unstable, most of all where that element is among its competing phases. r²SCAN puts grey tin, the reference for Sn, about 0.1 eV per atom too far below white tin, the metal (against the real difference in Mehl et al., arXiv:2010.07168). So a metal's formation energy can be about 0.1 eV too high for each Sn atom, as our fit to measured intermetallics also finds, with a wide scatter. That changes its energy above the hull only where elemental Sn is a competing phase.", "r²SCAN can give a metal moments that are too large, or that the real one lacks, and can choose the wrong order."], "caution": "The crystal's structure or ground state is in some doubt; see the notes after the results.", "values": {"unscreened_plasma_energy_of_free_electrons_eV": 2.59, "polarisation_of_plasmon_and_onset": "in the direction in which the crystal conducts best", "lowest_plasmon_eV": 17.97, "interband_onset_eV": null, "reflectance_percent": {"450 nm": 40, "550 nm": 38, "633 nm": 46, "650 nm": 47}, "permittivity_at_633_nm": {"ε1": 3.9, "ε2": 13}, "dip_in_reflectance": {"wavelength_nm": 520, "reflectance_percent": 36}, "interband_ε2": {"0.5 eV": 54, "0.75 eV": 35, "1 eV": 36, "1.25 eV": 27, "1.5 eV": 20, "2 eV": 13, "3 eV": 16, "5 eV": 11}, "colour_CIELAB": {"L*": 69, "a*": 8, "b*": 0, "C*": 8}, "sunlight_absorbed_by_an_opaque_piece_percent": 49, "daylight_through_a_10_nm_film_percent": 37, "width_of_hyperbolic_range_eV": null, "absorption_of_a_small_sphere_in_water_um2_per_um3": {"400 to 700 nm": 13, "700 to 1350 nm": 5.4}, "mean_interband_ε2_from_800_to_2500_nm": 32}, "structure": {"cell": {"a": 6.3}, "sites": [["Fe", "8c", 0.25, 0.25, 0.25], ["Hf", "4a", 0, 0, 0], ["Sn", "4b", 0.5, 0.5, 0.5]], "relaxed_in": "r²SCAN", "starting_structure": "a calculated one from the Open Quantum Materials Database"}, "ground_state": {"method": "r²SCAN", "program": "dft", "energy_above_hull_meV_per_atom": 111, "magnetic_order": "antiferromagnetic"}, "notes_on_the_results": {"notes": ["The free electrons' plasma energy is 2.59 eV (2.9 along a, 2.9 along b and 1.7 along c). The plasmon is given for light polarised in the direction in which the crystal conducts best. That polarisation's ε₁ first rises through zero at 0.75 eV, but with an ε₂ of 43 that is too damped to count as a plasmon. The lowest zero that is sharp, or has little loss, is the plasmon at 17.97 eV.", "Up to 8 eV, the mean ε₂ of the transitions between bands has a local peak of 17 at 3.3 eV. For light polarised in the direction in which the crystal conducts best, the ε₂ of the transitions between bands is already over 1 at 0.3 eV, the lowest energy that is looked at, so no onset is given. A clear window, in which it stays under 1 just above the plasmon, is looked for only where the plasmon lies under 5 eV.", "At 633 nm, by axis, ε is −1.1 + 11i along a, −1.1 + 11i along b and 14 + 17i along c.", "Between 0.5 and 5 eV, a small sphere of it in water absorbs with its most prominent peak at 2.19 eV, where its cross-section for each volume is 16 μm² per μm³ and ε is 1.6 + 9.3i for the polarisation that absorbs most. By 5 eV that cross-section has risen further, to 41. The sphere's plasmon needs ε₁ near −3.5 and a small ε₂.", "From 0.93 eV to 2.05 eV, ε₁ is negative for one polarisation and positive for another, and that is the widest of several such stretches. But to count as hyperbolic it has to be larger in size than ε₂ in both, and no such range is 0.05 eV wide. Within that stretch it comes nearest at 1.64 eV, where ε is −6.6 + 18i along a and 14 + 14i along c.", "The order of its spins splits polarisations that the structure makes alike, so its contrast between polarisations and any hyperbolic range may owe something to that order, and aren't given as values.", "The remaining notes are on the crystal's structure and ground state.", "In its magnetic order, a distortion strains the crystal by up to 1.2%, which is averaged out in the structure that is given."]}, "run_times": {"this_property": ["r²SCAN single point with independent-particle optics (8 atoms, 720 k-points, 180-point k-mesh for the optics, 143 bands, k·p interpolation between the k-points, spin-polarised): 2.4 min on 4 vCPUs (AMD EPYC)."]}}